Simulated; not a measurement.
{"formula": "SrLaPdGe2", "space_group": "C2/m", "property": "orbital make-up of the electronic states", "method": {"name": "r²SCAN, with Löwdin's projections of the states", "program": "our DFT code", "known_error": "In our tests on 61 crystals, our DFT code and VASP agreed within 0.05 eV on a centre and 1 point on a share nine times in ten, but another choice of orbitals often changes a share by 10 to 60% of itself, and typically moves a centre by 0.1 eV, or by 0.3 for an early metal's d and 0.7 for a metal's p."}, "notes": ["Our DFT code projects the states on free atoms' orbitals, made orthogonal by Löwdin's method, and our own script averages over energy, so counts and shares are approximate.", "A shell's centre is the mean energy of the middle 80% of its filled states, over all its element's atoms, and its marks are the means around their 10% and 90% points. Its count includes its share of the bonds, so a formally empty shell has one too.", "Energies are from the Fermi level, and states are counted down to −12 eV, or −17 for La 5d, Ge 4s and Ge 4p. A shell may have gaps between its marks, so its centre is a mean and needn't be a level. Weight in a distant band can pull a mark far out, and the centre too.", "Densities of states are of both spins, and are converged to about 5%, except beside narrow peaks and in dips. Those at the Fermi level are averaged over about 0.1 eV, so beside a steep edge they take in its tail.", "The rest of the states lies in shells that aren't named, such as most elements' outer s, or in no orbital, as between the atoms. Most metals' empty p shells aren't projected on, so their neighbours' counts and shares take in part of that weight.", "The empty d shell of Sr is projected on for the shares, and not for the counts.", "The d shells of Sr and La are wide enough to take in part of the neighbours' states, so their weight in the filled states and at the Fermi level can be too high.", "The f shell of La is empty in the free atom, so its count is mixed in from other states, and its weight in the filled states and at the Fermi level depends much on the projection."], "caution": "The crystal's structure or ground state is in some doubt; see the notes after the results.", "values": {"filled_shells": {"La 5d": {"electrons_per_atom": 2.0, "centre_eV": -2.18, "lower_mark_eV": -6.8, "upper_mark_eV": -0.3}, "La 4f": {"electrons_per_atom": 0.2, "centre_eV": -1.51, "lower_mark_eV": -4.3, "upper_mark_eV": -0.2}, "Pd 4d": {"electrons_per_atom": 9.3, "centre_eV": -3.05, "lower_mark_eV": -3.8, "upper_mark_eV": -1.8}, "Ge 4s": {"electrons_per_atom": 1.5, "centre_eV": -8.2, "lower_mark_eV": -9.7, "upper_mark_eV": -4.8}, "Ge 4p": {"electrons_per_atom": 3.2, "centre_eV": -1.97, "lower_mark_eV": -4.5, "upper_mark_eV": -0.4}}, "states_at_the_fermi_level_per_eV_per_atom": 0.54, "mean_states_per_eV_per_atom_in_ranges_from_the_fermi_level": {"−1.5 to 0 eV": 0.7, "−0.3 to 0 eV": 0.59, "0 to 0.3 eV": 0.36, "0 to 1.5 eV": 0.48}, "shares_at_the_fermi_level_percent": {"Ge 4p": 44, "La 5d": 25, "Sr 4d": 11, "Pd 4d": 11, "La 4f": 3, "Ge 4s": 1, "the rest": 6}, "states_at_the_fermi_level_per_eV_per_atom_of_its_element": {"Sr 4d": 0.3, "La 5d": 0.67, "La 4f": 0.088, "Pd 4d": 0.28, "Ge 4s": 0.011, "Ge 4p": 0.59}}, "structure": {"cell": {"a": 11.154, "b": 4.499, "c": 11.496, "beta": 120.18}, "sites": [["Sr", "4i", 0.1985, 0, 0.1035], ["La", "4i", 0.0543, 0, 0.3479], ["Pd", "4i", 0.2475, 0, 0.675], ["Ge", "4i", 0.3728, 0, 0.426], ["Ge", "4i", 0.501, 0, 0.1158]], "relaxed_in": "r²SCAN", "starting_structure": "a calculated one from the Open Quantum Materials Database"}, "ground_state": {"method": "r²SCAN", "program": "our DFT code", "energy_above_hull_meV_per_atom": 20, "magnetic_order": "none"}, "notes_on_the_results": {"notes": ["Within 1.5 eV of the Fermi level the density of states, per eV and atom and averaged over about 0.1 eV, is highest (0.84) at −1.15 eV. It stays above half of that from −1.88 to +0.08 eV, which reaches beyond those 1.5 eV. Within 1.5 eV of the Fermi level it is lowest (0.21) at +0.60 eV.", "The remaining notes are on the crystal's structure and ground state.", "The crystal's relaxation moved far from the starting structure."]}, "run_times": {"this_property": ["Our DFT code, r²SCAN single point with density of states, 2 runs (10 atoms, 9×9×9 k-mesh, 16×16×16 k-mesh for the density of states): 2.3 to 2.4 min each on 16 vCPUs (AMD EPYC).", "Of these, the runs added for the analysis of the shells (methods run: r²SCAN) used 37 vCPU-minutes.", "Of these, the runs added for the analysis of the Fermi level (methods run: r²SCAN) used 38 vCPU-minutes.", "A calculation may also rest on runs that weren't added for it."]}}